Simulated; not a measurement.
{"formula": "C2H6N2O", "space_group": "P2_12_12_1", "property": "refractive index and optical absorption", "method": {"name": "r²SCAN+rVV10 by independent particles, moved to HSE06's gap, without excitons, local fields, phonons or spin–orbit coupling", "program": "dft", "known_error": "In our tests on three crystals of molecules or rare-gas atoms the refractive index was 6 to 9% too high, partly because their relaxed cells are denser than the measured ones."}, "notes": ["Local fields, which are strong in a molecule or a molecular ion, would lower the index most along its bonds, and can halve the birefringence, though they hardly changed a carbonate's.", "The onsets rest on HSE06's gap, which is too narrow in such crystals, and leave out excitons, which lower a real edge and so take back much of that error, or reverse it. In our two tests, that gap lay 0.3 and 0.4 eV above the measured edge of absorption.", "The remaining notes are on the crystal's structure and ground state.", "In a crystal of molecules, the gap in r²SCAN+rVV10 was typically 35 to 45% narrower than by G₀W₀ in our tests."], "structure": {"cell": {"a": 6.594, "b": 6.527, "c": 8.564}, "sites": [["C", "4a", 0.1381, 0.1541, 0.3169], ["C", "4a", 0.1878, 0.5173, 0.8323], ["H", "4a", 0.0151, 0.1941, 0.2366], ["H", "4a", 0.0637, 0.2349, 0.8707], ["H", "4a", 0.0818, 0.0409, 0.3995], ["H", "4a", 0.1527, 0.3594, 0.5119], ["H", "4a", 0.2103, 0.3365, 0.026], ["H", "4a", 0.2375, 0.9148, 0.7514], ["O", "4a", 0.125, 0.5355, 0.6944], ["N", "4a", 0.1556, 0.3452, 0.9156], ["N", "4a", 0.209, 0.3306, 0.4036]], "relaxed_in": "r²SCAN+rVV10", "starting_structure": "a measured one from the Crystallography Open Database"}, "values": {"refractive_index_at_long_wavelengths": 1.56, "electronic_permittivity": 2.45, "refractive_index_at_589_nm": 1.58, "refractive_index_at_589_nm_by_polarisation": {"along a": 1.51, "along b": 1.61, "along c": 1.62}, "birefringence_at_long_wavelengths": 0.1, "birefringence_at_589_nm": 0.104, "abbe_number": 54, "onset_of_direct_absorption_at_1_per_μm_eV": 6.92, "onset_above_band_gap_eV": 0.29, "onset_of_direct_absorption_at_10_per_μm_eV": 7.16, "direct_absorption_at_589_nm_per_μm": 0, "efficiency_of_an_ideal_solar_cell_0.5_μm_thick_by_direct_absorption_percent": 0.0}, "ground_state": {"method": "r²SCAN+rVV10", "program": "dft", "energy_above_hull_meV_per_atom": 66, "magnetic_order": "none"}, "notes_on_the_results": {"notes": ["Every transition is moved up by 1.11 eV, which makes the least direct gap 6.63 eV, as in HSE06. That is also its band gap.", "The transition across r²SCAN+rVV10's least direct gap, at Γ, is weak: its Kane energy 2|p|²/m is 0.25 eV, as a mean over polarisations (0.74 along a, 0.00 along b and 0.00 along c). The first transition at that point whose mean Kane energy is 1 eV or more lies 0.57 eV higher.", "Some polarisation reaches 1 per μm at 6.67 eV, and at 7.06 eV all of them do, a spread of 0.39 eV. By axis, it is first reached at 6.67 eV along a, 6.91 eV along b and 7.06 eV along c.", "Up to 14 eV, the mean ε₂, smoothed by 0.1 eV, has peaks of 3.6 at 7.5 eV, 3.0 at 8.3 eV and 1.9 at 12.1 eV.", "The remaining notes are on the crystal's structure and ground state.", "Its volume ends 5% smaller than in the measured structure from which it began. The calculation leaves out thermal and zero-point expansion."]}, "run_times": {"this_property": ["HSE06 single point with band energies (44 atoms, 3×3×3 k-mesh, bands at 7 k-points): 39 s on 16 vCPUs (Intel Xeon).", "r²SCAN+rVV10 single point with independent-particle optics (44 atoms, 54 k-points, 162 bands, k·p interpolation between the k-points): 24 s on 16 vCPUs (AMD EPYC).", "r²SCAN+rVV10 single point with independent-particle optics (44 atoms, 54 k-points, 1 k-point for the optics, 72 empty bands): 21 s on 16 vCPUs (Intel Xeon).", "Together these used 22 vCPU-minutes."]}}